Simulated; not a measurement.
{"material": "amorphous Si₂Tb₂O₇ on monolayer WSe₂", "family": "amorphous insulators on monolayer channels", "design": {"channel": "WSe2", "host": "Si", "guest": "Tb", "share": 0.5, "nitrogen": 0}, "what": "one periodic stack of amorphous Si₂Tb₂O₇ and monolayer WSe₂, with two interfaces", "formula": "Tb22W12H8O81Se24Si22", "method": "A stack is periodic, with one perfect trigonal prismatic sheet of 12 formula units between the two faces of a film of the insulator. The film was melted and quenched alone by the learned potential PET-MAD, with every mass set to 25 u, and four hydrogens on each face, which extra anions balance (two H₂O in an oxide). Restraints kept it within 21 Å, the anions apart, and each hydrogen on an anion near its face. That potential, with D3's dispersion, laid the sheet on the film and set the stack's height. Then r²SCAN+rVV10 relaxed its atoms for up to about eight steps at Γ, and r²SCAN at one other k-point lined up the sheet and the film's middle by the potentials at their atoms. The insulator's edges are medians over 6 cells of the glass alone, which PET-MAD quenched and r²SCAN relaxed. They are from PBE0 with 1/ε∞ of exact exchange, in one snapshot of PET-MAD's zero-point and 300 K vibrations. The sheet is cut from the 2H crystal, as r²SCAN+rVV10 relaxes that. Its edges are the free sheet's in HSE06, each moved as spin–orbit coupling moves r²SCAN's. The code is our DFT code, but for the crystal, the spin–orbit shifts and the glass's ε∞, which are VASP's.", "check_against_measurements": {"summary": "This method failed its check, against 20 barriers for holes by photoemission on MoS₂ and WS₂ of one or more layers. A change of insulator was 1.31 eV off (root mean square), where 0.5 was allowed and predicting no change gives 1.28. The values were 1.0 eV off, and the worst, one each of TiO₂ and ZnO, 2.5 eV. Three changes of channel on silica were 0.95 eV off, against 0.57. Six conduction edges by internal photoemission were from 0.4 eV too low to 1.4 eV too high. These figures are from before hydrogen was tethered to the anions in the melt. The channel's gap, which the barrier for electrons subtracts, is unchecked, as are the density, the permittivity and the bonds.", "properties": {}}, "known_limit": "Where our DFT code holds a lanthanide's 4f shell in the core, it uses pslibrary's PAW files with an added f projector. That projector was set by agreement with VASP, so a repeat in VASP isn't wholly independent.", "caveats": ["The barriers rest on the dipoles of the film's faces, which the potential and the assumed amount of hydrogen set, and the standard errors leave that out. The potential feels no long-range field, and nothing keeps a film unpolarised. So a stack's barriers are for the film's middle, between faces whose own can differ by 2 eV. An insulator that is grown on a sheet may meet it quite differently, and its screening of the sheet's gap isn't included.", "A stack has a gap if r²SCAN gives it over 0.3 eV at its one k-point. The others are averaged in, and the mean is unsound if they are the majority.", "The learned potential treated Tb as Y. DFT has Tb with its 4f shell in the core, so the edges leave out any 4f levels.", "By our own rule, a cell is partly crystallised if its cations' strongest Bragg peak is over half a perfect crystal's. Glassy ones have 0.15 to 0.4 of it, and some lie between.", "The hybrid's gaps of these glasses can miss those of real films by about 2 eV either way. Silica's is 9.9 eV against a measured 8.9 (Afanas'ev and Stesmans, 2000).", "The quick quench leaves defects in some films, such as molecules of water, or silicon with under four anions."], "against_photoemission": "This very pair wasn't compared. In the check's SiO₂ on multilayer WSe₂, the insulator's conduction edge over the channel's valence edge is 0.41 eV below one group's measured value. This design may miss by another amount.", "this_stack": {"electron_barrier_ev": 0.915, "hole_barrier_ev": 4.566, "r2scan_gap_at_one_k_point_ev": 2.144}, "mean_of_all_stacks": {"electron_barrier_ev": 2.011, "hole_barrier_ev": 3.469, "percent_with_a_gap": 100.0}, "partly_crystallised": false, "strongest_bragg_peak_of_the_cations": 0.201, "closest_pair_across_without_hydrogen": {"atoms": "Se–O", "angstrom": 2.89}, "hydrogens_on_no_anion": 0, "quench_ps": 14.1, "structure_from_learned_potential": {"lattice_angstrom": [[11.424, 0.0, 0.0], [-5.712, 9.894, 0.0], [0.0, 0.0, 25.498]], "sites_fractional": [["W", 0.1813, 0.6822, 0.0678], ["Se", 0.8462, 0.3493, 0.0039], ["Se", 0.8459, 0.3481, 0.1328], ["W", 0.3468, 0.0142, 0.0676], ["Se", 0.0141, 0.6815, 0.0028], ["Se", 0.0154, 0.6824, 0.1337], ["W", 0.1806, 0.1814, 0.0682], ["Se", 0.8484, 0.8494, 0.0024], ["Se", 0.8479, 0.8494, 0.1335], ["W", 0.3477, 0.5157, 0.0679], ["Se", 0.0141, 0.1815, 0.0033], ["Se", 0.0137, 0.1818, 0.1329], ["W", 0.5143, 0.8489, 0.0676], ["Se", 0.1801, 0.5143, 0.0028], ["Se", 0.1809, 0.5152, 0.1328], ["W", 0.5143, 0.349, 0.0687], ["Se", 0.1802, 0.0152, 0.0026], ["Se", 0.181, 0.0149, 0.1332], ["W", 0.6818, 0.6842, 0.0677], ["Se", 0.348, 0.3483, 0.0034], ["Se", 0.3471, 0.3486, 0.1334], ["W", 0.8471, 0.0147, 0.0681], ["Se", 0.5142, 0.682, 0.0024], ["Se", 0.5144, 0.6828, 0.133], ["W", 0.6794, 0.1812, 0.0679], ["Se", 0.3475, 0.8482, 0.0022], ["Se", 0.3479, 0.8487, 0.1331], ["W", 0.848, 0.5168, 0.0685], ["Se", 0.5138, 0.1825, 0.0028], ["Se", 0.5127, 0.1803, 0.1328], ["W", 0.0141, 0.8482, 0.0681], ["Se", 0.6812, 0.5157, 0.0031], ["Se", 0.6818, 0.5189, 0.1333], ["W", 0.0135, 0.3485, 0.0681], ["Se", 0.6816, 0.0159, 0.0025], ["Se", 0.6804, 0.0151, 0.1331], ["O", 0.9804, 0.3161, 0.6055], ["O", 0.6806, 0.5306, 0.4391], ["Si", 0.6265, 0.8087, 0.3274], ["O", 0.8161, 0.7476, 0.6429], ["O", 0.7272, 0.1885, 0.7337], ["O", 0.7107, 0.1382, 0.6172], ["O", 0.4493, 0.8233, 0.7956], ["O", 0.2567, 0.1479, 0.6962], ["O", 0.2071, 0.5616, 0.7805], ["O", 0.9644, 0.8799, 0.7743], ["Tb", 0.6524, 0.7651, 0.5956], ["Tb", 0.2006, 0.3722, 0.8032], ["Si", 0.8654, 0.9843, 0.5008], ["O", 0.258, 0.2674, 0.3445], ["Tb", 0.7518, 0.5369, 0.6751], ["O", 0.1588, 0.8435, 0.6559], ["Tb", 0.6435, 0.3448, 0.3967], ["Si", 0.4983, 0.2507, 0.2743], ["Tb", 0.9992, 0.8298, 0.5933], ["Tb", 0.4186, 0.2928, 0.6295], ["O", 0.609, 0.9465, 0.3161], ["Si", 0.4924, 0.5535, 0.7359], ["Si", 0.082, 0.6447, 0.4218], ["O", 0.4445, 0.6724, 0.4706], ["O", 0.5326, 0.1262, 0.283], ["O", 0.8234, 0.3558, 0.3683], ["O", 0.819, 0.9892, 0.7841], ["O", 0.4183, 0.6507, 0.7207], ["Si", 0.8777, 0.2866, 0.8551], ["O", 0.0705, 0.0285, 0.303], ["Tb", 0.2735, 0.4946, 0.6593], ["Si", 0.6103, 0.2339, 0.7338], ["Si", 0.4398, 0.246, 0.4851], ["Si", 0.8297, 0.2979, 0.612], ["O", 0.0793, 0.7734, 0.3975], ["O", 0.5016, 0.7099, 0.367], ["O", 0.1408, 0.4082, 0.5108], ["O", 0.1825, 0.0699, 0.5802], ["Tb", 0.6522, 0.7062, 0.4412], ["Tb", 0.3709, 0.506, 0.5342], ["O", 0.7987, 0.3351, 0.553], ["Tb", 0.659, 0.5535, 0.2709], ["O", 0.8347, 0.3925, 0.6586], ["O", 0.0266, 0.3152, 0.3297], ["Tb", 0.0344, 0.5223, 0.5494], ["Si", 0.9629, 0.0025, 0.8043], ["O", 0.1832, 0.3214, 0.8856], ["Si", 0.3587, 0.7463, 0.4807], ["O", 0.6231, 0.4479, 0.6085], ["Si", 0.0758, 0.2862, 0.47], ["Si", 0.5121, 0.0148, 0.3283], ["O", 0.914, 0.6224, 0.5691], ["O", 0.0016, 0.0607, 0.6742], ["O", 0.0978, 0.1384, 0.7773], ["O", 0.258, 0.3483, 0.6], ["O", 0.9946, 0.5654, 0.4704], ["O", 0.4115, 0.2693, 0.4236], ["O", 0.9826, 0.0202, 0.8673], ["O", 0.3328, 0.1734, 0.268], ["O", 0.4191, 0.0642, 0.5792], ["Si", 0.1087, 0.3722, 0.2737], ["Si", 0.1273, 0.7033, 0.6857], ["O", 0.2544, 0.7201, 0.4296], ["O", 0.655, 0.6437, 0.7308], ["Si", 0.3363, 0.702, 0.7622], ["O", 0.9983, 0.3661, 0.2321], ["Tb", 0.8158, 0.8575, 0.7159], ["O", 0.6175, 0.7188, 0.2769], ["Tb", 0.6408, 0.0201, 0.7941], ["O", 0.981, 0.6153, 0.7108], ["O", 0.1808, 0.0482, 0.402], ["Si", 0.2758, 0.0207, 0.5511], ["Si", 0.6124, 0.9862, 0.6416], ["Tb", 0.9691, 0.8836, 0.3659], ["O", 0.734, 0.0006, 0.4958], ["O", 0.5781, 0.359, 0.229], ["O", 0.8534, 0.4165, 0.8364], ["O", 0.4716, 0.9485, 0.6695], ["O", 0.3583, 0.8817, 0.3353], ["O", 0.2637, 0.6712, 0.531], ["O", 0.4986, 0.1156, 0.7731], ["O", 0.437, 0.3462, 0.5274], ["O", 0.1587, 0.2666, 0.255], ["O", 0.0791, 0.5386, 0.376], ["O", 0.5864, 0.2558, 0.4836], ["Tb", 0.3041, 0.6652, 0.342], ["Tb", 0.3114, 0.9527, 0.4156], ["O", 0.7596, 0.846, 0.3623], ["O", 0.8806, 0.938, 0.5609], ["O", 0.4181, 0.4741, 0.7876], ["O", 0.691, 0.9176, 0.6671], ["Tb", 0.9049, 0.4029, 0.747], ["O", 0.4262, 0.6375, 0.6014], ["O", 0.8456, 0.0854, 0.2461], ["Si", 0.1995, 0.1743, 0.2909], ["O", 0.9645, 0.3227, 0.9084], ["O", 0.2009, 0.2827, 0.4418], ["O", 0.2309, 0.5235, 0.2818], ["O", 0.1883, 0.8586, 0.5468], ["O", 0.1518, 0.3148, 0.7091], ["O", 0.5608, 0.9105, 0.5832], ["Tb", 0.3362, 0.8172, 0.5982], ["O", 0.555, 0.3624, 0.3237], ["O", 0.6994, 0.3951, 0.7464], ["O", 0.4332, 0.9102, 0.4832], ["Tb", 0.3408, 0.0126, 0.7131], ["O", 0.9757, 0.2986, 0.429], ["O", 0.7333, 0.1528, 0.8579], ["O", 0.3195, 0.0873, 0.4916], ["O", 0.9729, 0.3011, 0.8048], ["Si", 0.2547, 0.2108, 0.4016], ["O", 0.632, 0.6454, 0.5269], ["Tb", 0.6189, 0.0895, 0.5267], ["O", 0.4428, 0.455, 0.684], ["O", 0.8514, 0.6698, 0.3158], ["O", 0.9982, 0.1433, 0.5031], ["Tb", 0.7113, 0.4951, 0.5307], ["O", 0.8731, 0.8865, 0.4567], ["O", 0.2564, 0.7694, 0.7275], ["O", 0.1671, 0.6236, 0.64], ["O", 0.5175, 0.2107, 0.682], ["Si", 0.1265, 0.1611, 0.713], ["Si", 0.967, 0.3696, 0.3746], ["Tb", 0.0545, 0.1703, 0.5955], ["O", 0.5223, 0.0933, 0.3837], ["H", 0.7679, 0.0488, 0.2691], ["H", 0.9021, 0.624, 0.3212], ["H", 0.9232, 0.2732, 0.231], ["H", 0.9112, 0.0683, 0.2631], ["H", 0.0549, 0.329, 0.9041], ["H", 0.767, 0.409, 0.8429], ["H", 0.0435, 0.1103, 0.8805], ["H", 0.2527, 0.3464, 0.9116]]}, "structure_after_r2scan": {"lattice_angstrom": [[11.424, 0.0, 0.0], [-5.712, 9.894, 0.0], [0.0, 0.0, 25.498]], "sites_fractional": [["W", 0.1602, 0.6927, 0.0697], ["Se", 0.8259, 0.3604, 0.0047], ["Se", 0.8253, 0.3584, 0.1355], ["W", 0.3252, 0.0251, 0.0692], ["Se", 0.9926, 0.6925, 0.0047], ["Se", 0.9943, 0.6936, 0.1357], ["W", 0.1602, 0.1926, 0.0703], ["Se", 0.8268, 0.8604, 0.0041], ["Se", 0.8269, 0.8606, 0.1359], ["W", 0.3268, 0.5268, 0.0699], ["Se", 0.9934, 0.1921, 0.0051], ["Se", 0.9933, 0.1928, 0.1349], ["W", 0.4931, 0.8601, 0.0696], ["Se", 0.1597, 0.5257, 0.0043], ["Se", 0.1602, 0.5264, 0.1352], ["W", 0.4936, 0.3594, 0.0707], ["Se", 0.1585, 0.026, 0.0041], ["Se", 0.1598, 0.0258, 0.1355], ["W", 0.6604, 0.6955, 0.0698], ["Se", 0.3276, 0.3596, 0.0052], ["Se", 0.3271, 0.3602, 0.1359], ["W", 0.8261, 0.0259, 0.0701], ["Se", 0.4931, 0.6934, 0.0042], ["Se", 0.4927, 0.694, 0.1354], ["W", 0.659, 0.1926, 0.0697], ["Se", 0.3261, 0.8589, 0.0039], ["Se", 0.3265, 0.8597, 0.1351], ["W", 0.8268, 0.5267, 0.0706], ["Se", 0.4929, 0.1935, 0.0042], ["Se", 0.4906, 0.1893, 0.1346], ["W", 0.9926, 0.8597, 0.07], ["Se", 0.6602, 0.5269, 0.0053], ["Se", 0.6609, 0.5309, 0.1355], ["W", 0.9928, 0.3597, 0.0699], ["Se", 0.6603, 0.0267, 0.0041], ["Se", 0.6591, 0.0263, 0.1354], ["O", 0.9874, 0.3154, 0.6051], ["O", 0.685, 0.5282, 0.4379], ["Si", 0.6317, 0.8073, 0.3272], ["O", 0.8183, 0.7426, 0.6426], ["O", 0.7347, 0.1851, 0.7335], ["O", 0.7175, 0.1367, 0.6165], ["O", 0.4507, 0.8175, 0.795], ["O", 0.2627, 0.1427, 0.6963], ["O", 0.2099, 0.5529, 0.7745], ["O", 0.9688, 0.8755, 0.7761], ["Tb", 0.6587, 0.7629, 0.5953], ["Tb", 0.2034, 0.3631, 0.8032], ["Si", 0.8727, 0.9806, 0.5003], ["O", 0.2658, 0.2618, 0.3423], ["Tb", 0.7543, 0.5307, 0.6741], ["O", 0.166, 0.8422, 0.6554], ["Tb", 0.6493, 0.3439, 0.394], ["Si", 0.5061, 0.2502, 0.2721], ["Tb", 0.0055, 0.8308, 0.5948], ["Tb", 0.4216, 0.2849, 0.6278], ["O", 0.6122, 0.9436, 0.3164], ["Si", 0.4979, 0.5485, 0.7351], ["Si", 0.0873, 0.6407, 0.4215], ["O", 0.4499, 0.6706, 0.4701], ["O", 0.5381, 0.1251, 0.2832], ["O", 0.8304, 0.3529, 0.3666], ["O", 0.8243, 0.9858, 0.7851], ["O", 0.4286, 0.6494, 0.7195], ["Si", 0.8858, 0.2895, 0.8557], ["O", 0.081, 0.0221, 0.3012], ["Tb", 0.2766, 0.4907, 0.6596], ["Si", 0.6185, 0.2313, 0.7342], ["Si", 0.446, 0.2435, 0.4837], ["Si", 0.8363, 0.296, 0.6113], ["O", 0.0852, 0.7688, 0.3963], ["O", 0.5084, 0.7092, 0.3677], ["O", 0.1465, 0.4038, 0.5109], ["O", 0.1953, 0.0728, 0.5801], ["Tb", 0.6571, 0.705, 0.4396], ["Tb", 0.3793, 0.5042, 0.5337], ["O", 0.8051, 0.3334, 0.5525], ["Tb", 0.6685, 0.555, 0.2656], ["O", 0.8412, 0.3902, 0.6579], ["O", 0.0352, 0.309, 0.3316], ["Tb", 0.042, 0.523, 0.5502], ["Si", 0.9682, 0.9992, 0.8057], ["O", 0.1799, 0.2956, 0.8838], ["Si", 0.3642, 0.7441, 0.4805], ["O", 0.6267, 0.442, 0.6068], ["Si", 0.0806, 0.2834, 0.4694], ["Si", 0.5164, 0.0133, 0.3279], ["O", 0.9195, 0.6221, 0.5697], ["O", 0.0077, 0.0491, 0.6725], ["O", 0.1006, 0.1326, 0.7758], ["O", 0.2651, 0.3469, 0.5996], ["O", 0.9991, 0.5641, 0.4706], ["O", 0.4153, 0.2662, 0.4226], ["O", 0.992, 0.0238, 0.8677], ["O", 0.3411, 0.1743, 0.2646], ["O", 0.4269, 0.0618, 0.5787], ["Si", 0.1122, 0.3664, 0.2742], ["Si", 0.1323, 0.7007, 0.6845], ["O", 0.2594, 0.7179, 0.4299], ["O", 0.6606, 0.6371, 0.7314], ["Si", 0.3419, 0.697, 0.7602], ["O", 0.0002, 0.3677, 0.2356], ["Tb", 0.8203, 0.8514, 0.717], ["O", 0.6207, 0.7168, 0.277], ["Tb", 0.6466, 0.0179, 0.7965], ["O", 0.9864, 0.6151, 0.71], ["O", 0.1834, 0.0449, 0.4023], ["Si", 0.2838, 0.0186, 0.5505], ["Si", 0.6207, 0.9857, 0.642], ["Tb", 0.9748, 0.8783, 0.3636], ["O", 0.7398, 0.9947, 0.496], ["O", 0.5906, 0.3562, 0.2271], ["O", 0.861, 0.417, 0.8348], ["O", 0.4804, 0.949, 0.6699], ["O", 0.3621, 0.8814, 0.3347], ["O", 0.27, 0.6686, 0.5309], ["O", 0.5085, 0.1149, 0.7743], ["O", 0.4422, 0.342, 0.5265], ["O", 0.1574, 0.2586, 0.2543], ["O", 0.0862, 0.5334, 0.377], ["O", 0.5934, 0.2554, 0.4822], ["Tb", 0.3107, 0.6646, 0.3404], ["Tb", 0.3151, 0.9493, 0.4152], ["O", 0.7659, 0.8462, 0.3617], ["O", 0.8881, 0.9358, 0.5607], ["O", 0.4207, 0.469, 0.7864], ["O", 0.6996, 0.9178, 0.6676], ["Tb", 0.9145, 0.4027, 0.7467], ["O", 0.4311, 0.6361, 0.6014], ["O", 0.8461, 0.0866, 0.2468], ["Si", 0.2061, 0.1699, 0.2883], ["O", 0.977, 0.3358, 0.9079], ["O", 0.204, 0.2824, 0.4386], ["O", 0.2369, 0.5166, 0.2822], ["O", 0.1948, 0.8566, 0.5467], ["O", 0.152, 0.3044, 0.7062], ["O", 0.5683, 0.9091, 0.5838], ["Tb", 0.3433, 0.8157, 0.5986], ["O", 0.5606, 0.3629, 0.3214], ["O", 0.7073, 0.3923, 0.7463], ["O", 0.4391, 0.9079, 0.4837], ["Tb", 0.3482, 0.0093, 0.7151], ["O", 0.9759, 0.2941, 0.4302], ["O", 0.742, 0.1551, 0.859], ["O", 0.3271, 0.0844, 0.4909], ["O", 0.9781, 0.2984, 0.8049], ["Si", 0.2588, 0.2077, 0.4001], ["O", 0.6349, 0.6407, 0.5264], ["Tb", 0.6254, 0.0877, 0.5259], ["O", 0.449, 0.4511, 0.6829], ["O", 0.8572, 0.6668, 0.3143], ["O", 0.0057, 0.1396, 0.5022], ["Tb", 0.7183, 0.4929, 0.5287], ["O", 0.8789, 0.8818, 0.4565], ["O", 0.2637, 0.7652, 0.7252], ["O", 0.1692, 0.6196, 0.6386], ["O", 0.5241, 0.2077, 0.6828], ["Si", 0.1299, 0.1523, 0.7117], ["Si", 0.9728, 0.3649, 0.3745], ["Tb", 0.0612, 0.1692, 0.5948], ["O", 0.5273, 0.0911, 0.3837], ["H", 0.7671, 0.0447, 0.269], ["H", 0.9113, 0.6235, 0.3167], ["H", 0.9232, 0.2762, 0.2327], ["H", 0.9104, 0.0641, 0.2614], ["H", 0.0561, 0.322, 0.9054], ["H", 0.7782, 0.4162, 0.8426], ["H", 0.0613, 0.1142, 0.8795], ["H", 0.2444, 0.3126, 0.9111]]}, "definitions": "The barrier for holes is the channel's valence edge less the insulator's, and that for electrons is the insulator's conduction edge less the channel's. By our own rule, the glass's valence edge passes over one filled level for every 20 anions, which in oxides usually puts it 0.2 to 0.7 eV under the highest, and with nitrogen can put it further. Its conduction edge passes over up to as many empty levels that are spread over fewer than ten atoms.", "run_times": ["r²SCAN and HSE06 on the channel in our DFT code, 2 runs (3 to 12 atoms): 24 to 45 s each on 16 vCPUs (AMD EPYC, Intel Xeon).", "melt, quench and vibrations of the glass with PET-MAD, 6 runs (110 atoms): 1,655 to 3,302 s each on 4 vCPUs (AMD EPYC).", "r²SCAN relaxation of the glass in our DFT code, 6 runs (110 atoms): 213 to 869 s each on 16 vCPUs (AMD EPYC, Intel Xeon).", "levels of the glass in our DFT code, once with HSE06 and twice with dielectric-dependent PBE0, 6 runs (110 atoms): 219 to 631 s each on 16 vCPUs (AMD EPYC, Intel Xeon).", "melt and quench of the film with PET-MAD, 16 runs (133 atoms): 853 to 1,870 s each on 4 vCPUs (AMD EPYC, Intel Xeon).", "relaxation of the sheet on the film with PET-MAD and D3, 16 runs (169 atoms): 360 to 782 s each on 4 vCPUs (AMD EPYC).", "r²SCAN+rVV10 relaxation of the stack in our DFT code, 16 runs (169 atoms): 88 to 264 s each on 16 vCPUs (AMD EPYC, Intel Xeon)."]}